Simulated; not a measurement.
{"material": "amorphous La₀.₉Zr₀.₁O₁.₁₃N₀.₂₈ on GaN", "family": "amorphous insulators on GaN and silicon carbide", "design": {"channel": "GaN", "host": "La", "guest": "Zr", "share": 0.1, "nitrogen": 0.2}, "what": "band alignment of amorphous La₀.₉Zr₀.₁O₁.₁₃N₀.₂₈ on GaN(0001)", "method": "The line-up is the mean of 10 stacks in r²SCAN, and the insulator's edges are the median of 6 vibrating cells in dielectric-dependent PBE0. All were quenched with the learned potential PET-MAD. The channel's edges are HSE06's, with spin–orbit coupling. The code is our DFT code, but for the channel's lattice and spin–orbit shift and the permittivity, which are VASP's. The interfaces are abrupt, with no interlayer. A stack has a gap if r²SCAN gives it over 0.3 eV at its one k-point. The others are averaged in, and the barriers are unsound if they are the majority. The optical permittivity is from r²SCAN in VASP.", "check_against_measurements": {"summary": "Barriers for holes were compared with 18 photoemission values from three groups, mostly of simple oxides on GaN. A change of insulator within one group's values was 0.63 eV off, against 1.03 eV for predicting no change, but among the metal oxides alone it was hardly better than predicting no change. Barriers for electrons failed the same check (1.6 eV off, no better than no change), and oxynitrides, the interface's own dipole and the other properties are unchecked.", "properties": {"barrier for holes": {"bar": "missed, with an error in a change of 0.63 eV, where 0.5 was allowed and predicting no change gives 1.03", "least_change_taken_as_resolved": "0.65 eV"}}, "failed": {"barrier for electrons": "an error in a change of 1.63 eV, against a bar of 0.50 and 1.60 for predicting no change"}}, "known_limit": "Against 12 measured cases on GaN and SiC, ten of this method's conduction edges were within about 0.8 eV, as often high as low. MgO's was about 3 eV too low, and that of an oxide of Al and Ti 1.5 eV too high. So a change in the barrier for electrons between insulators was no better than predicting none.", "caveats": ["By our own rule, a cell is partly crystallised if its cations' strongest Bragg peak is over half a perfect crystal's. Glassy ones have 0.15 to 0.4 of it, and some lie between.", "The hybrid's gaps of these glasses can miss those of real films by about 2 eV either way. Silica's is 9.9 eV against a measured 8.9 (Afanas'ev and Stesmans, 2000), and MgO's barriers on GaN are 2.3 eV for holes and 0.1 for electrons, against a measured 1.2 and 2.8 (Supardan and colleagues, 2019)."], "against_photoemission": "This very pair wasn't compared. In the check's La₂O₃ on GaN, the barrier for holes is 0.97 eV below one group's measured value. Nitrogen moves the valence edge, and this design may miss by another amount.", "percent_of_stacks_with_a_gap": 90.0, "channel_gap_ev": 3.154, "values": {"electron_barrier_ev": 1.135, "hole_barrier_ev": -0.65, "insulator_gap_ev": 3.639, "density_g_cm3": 5.841, "optical_permittivity": 4.698}, "standard_errors_of_sampling": {"electron_barrier_ev": 0.116, "hole_barrier_ev": 0.103, "insulator_gap_ev": 0.094, "density_g_cm3": 0.059, "optical_permittivity": 0.077}, "partly_crystallised_but_counted_with_the_rest": {"stacks": "2 of 10", "cells_of_the_glass": "1 of 6"}, "definitions": "The barrier for holes is the channel's valence edge less the insulator's, and that for electrons is the insulator's conduction edge less the channel's. By our own rule, the glass's valence edge passes over one filled level for every 20 anions, which in oxides usually puts it 0.2 to 0.7 eV under the highest, and with nitrogen can put it further. Its conduction edge passes over up to as many empty levels that are spread over fewer than ten atoms.", "run_times": ["r²SCAN and HSE06 on the channel's crystal in our DFT code (4 atoms): 11 s on 16 vCPUs (Intel Xeon).", "melt, quench and vibrations of the glass with PET-MAD, 6 runs (94 atoms): 1,153 to 1,709 s each on 4 vCPUs (AMD EPYC).", "r²SCAN relaxation of the glass in our DFT code, 6 runs (94 atoms): 310 to 923 s each on 16 vCPUs (Intel Xeon).", "levels of the glass in our DFT code, once with HSE06 and twice with dielectric-dependent PBE0, 6 runs (94 atoms): 392 to 579 s each on 16 vCPUs (Intel Xeon).", "melt and quench of the insulator on the channel with PET-MAD, 10 runs (275 atoms): 778 to 1,650 s each on 16 vCPUs (AMD EPYC, Intel Xeon).", "r²SCAN relaxation of the stack in our DFT code, 10 runs (365 atoms): 653 to 1,180 s each on 16 vCPUs (AMD EPYC, Intel Xeon)."]}